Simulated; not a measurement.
{"formula": "CsPBr3", "space_group": "P-1", "property": "effective masses", "method": {"name": "r²SCAN+rVV10 without spin–orbit coupling or phonons, as the bare bands' conductivity masses, averaged over each edge's carriers at 300 K", "program": "The DFT code and BoltzTraP2 26.3.1", "known_error": "In our tests against HSE06 with spin–orbit coupling, r²SCAN's mean masses were 8% off for the electrons of 12 semiconductors and 13% off for the holes of nine, which were mostly too light."}, "notes": ["A carrier's mass is the harmonic mean over directions.", "The distance to the next band is the least at one k-point, among the states within 0.1 eV of the edge.", "Coordinates of k are in the reciprocal axes of the conventional cell.", "The remaining notes are on the crystal's structure and ground state.", "The gap of a halide in r²SCAN+rVV10 is typically 25 to 35% too narrow, by our tests."], "caution": "The crystal's structure or ground state is in some doubt; see the notes after the results.", "structure": {"cell": {"a": 6.193, "b": 6.975, "c": 8.699, "alpha": 68.42, "beta": 91.19, "gamma": 89.93}, "sites": [["Cs", "2i", 0.256, 0.1723, 0.1494], ["P", "2i", 0.1821, 0.5106, 0.4909], ["Br", "2i", 0.2283, 0.1635, 0.6096], ["Br", "2i", 0.2293, 0.6056, 0.7117], ["Br", "2i", 0.2519, 0.7235, 1.0515]], "relaxed_in": "r²SCAN+rVV10", "starting_structure": "a calculated one from the Alexandria database"}, "values": {"electron_mass_mₑ": 1.1, "electron_masses_by_direction_mₑ": {"at 17° from b": 0.76, "at 23° from [101]": 1.2, "at 14° from [11−1]": 2.1}, "electron_density_of_states_mass_mₑ": 1.1, "effective_density_of_conduction_states_at_300_K_per_cm3": 3.1e+19, "conduction_bottom_at": "zone-boundary point k = (0.5, 0, −0.5)", "distance_to_the_next_conduction_band_eV": 0.64, "hole_mass_mₑ": 1.2, "hole_masses_by_direction_mₑ": {"at 8° from the normal to the ab plane": 0.49, "at 8° from b": 3.1, "at 3° from a": 3.8}, "hole_density_of_states_mass_mₑ": 1.7, "effective_density_of_valence_states_at_300_K_per_cm3": 5.4e+19, "valence_top_at": "zone-boundary point k = (0.5, 0, −0.5)", "distance_to_the_next_valence_band_eV": 0.32}, "ground_state": {"method": "r²SCAN+rVV10", "program": "dft", "energy_above_hull_meV_per_atom": 78, "magnetic_order": "none"}, "notes_on_the_results": {"notes": ["The remaining notes are on the crystal's structure and ground state.", "The crystal's relaxation moved far from the starting structure."]}, "run_times": {"this_property": ["r²SCAN+rVV10 single point with band energies, 5 runs (10 atoms, 36 k-points): from 10 s (bands at 82 k-points) to 17 s (bands at 320 k-points) on 16 vCPUs (Intel Xeon), summing to 62 s.", "BoltzTraP2, band interpolation and Boltzmann transport (10 atoms, 3 bands, 588 irreducible k-points): 8 s on 4 vCPUs (AMD EPYC).", "Together these used 17 vCPU-minutes."]}}